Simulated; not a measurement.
{"formula": "KSrHgBi", "space_group": "F-43m", "property": "effective masses", "method": {"name": "r²SCAN+rVV10 without spin–orbit coupling or phonons, as the bare bands' conductivity masses, averaged over each edge's carriers at 300 K", "program": "The DFT code and BoltzTraP2 26.3.1", "known_error": "In our tests on two lead chalcogenides, of whose gaps spin–orbit coupling takes much, masses without it were about four times the measured ones or more."}, "notes": ["The distance to the next band is the least at one k-point, among the states within 0.1 eV of the edge.", "Coordinates of k are in the reciprocal axes of the conventional cell.", "The remaining notes are on the crystal's structure and ground state.", "The ground state's two gaps alone don't show whether spin–orbit coupling has inverted the bands.", "Without spin–orbit coupling, the gap in r²SCAN+rVV10 of a compound of Pb, Bi or Po can be far wider than the real one, as it is in PbTe and Bi₂Te₃.", "With spin–orbit coupling a gap in r²SCAN+rVV10 is usually too narrow, unless the bands are inverted, so it needn't be nearer the real one than the gap without."], "caution": "Some of these results are doubtful; see the notes after them.", "structure": {"cell": {"a": 8.12}, "sites": [["K", "4a", 0, 0, 0], ["Sr", "4b", 0.5, 0.5, 0.5], ["Hg", "4c", 0.25, 0.25, 0.25], ["Bi", "4d", 0.75, 0.75, 0.75]], "relaxed_in": "r²SCAN+rVV10", "starting_structure": "a calculated one from the Open Quantum Materials Database"}, "values": {"electron_mass_mₑ": 0.23, "electron_density_of_states_mass_mₑ": 1.4, "effective_density_of_conduction_states_at_300_K_per_cm3": 4.2e+19, "conduction_bottom_at": "L", "distance_to_the_next_conduction_band_eV": 0.26, "hole_mass_mₑ": 0.35, "hole_density_of_states_mass_mₑ": 2.0, "effective_density_of_valence_states_at_300_K_per_cm3": 7.3e+19, "valence_top_at": "near k = (0.41, 0.41, 0.41)", "distance_to_the_next_valence_band_eV": 0.49}, "ground_state": {"method": "r²SCAN+rVV10", "program": "dft", "energy_above_hull_meV_per_atom": 0, "magnetic_order": "none"}, "notes_on_the_results": {"notes": ["Spin–orbit coupling, which is left out, takes much of HSE06's gap, so the real masses may be far from these, and even several times lighter.", "The valence band comes within 0.02 eV of its top at L too.", "Spin–orbit coupling may invert these bands, which would make these masses false."]}, "run_times": {"this_property": ["r²SCAN+rVV10 single point with band energies, 5 runs (4 atoms, 4×4×4 k-mesh): from 4 s (bands at 1 k-point) to 13 s (bands at 255 k-points) on 4 vCPUs (AMD EPYC), summing to 47 s.", "r²SCAN+rVV10 single point with band energies, 2 runs (4 atoms, 4×4×4 k-mesh, bands at 320 k-points): 8 s each on 16 vCPUs (AMD EPYC).", "BoltzTraP2, band interpolation and Boltzmann transport (4 atoms, 4 bands, 603 irreducible k-points): 18 s on 4 vCPUs (AMD EPYC).", "Together these used 8.6 vCPU-minutes."]}}